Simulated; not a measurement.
{"series": "Dopants on 3.12% of the B sites of BP (1.3×10²¹ cm⁻³)", "what_changes": "the dopant", "about": "These values are gathered from the members' own records, and the series may have further members that aren't given here. A pair of members is compared in the methods that have both. The methods disagree on it if two put it in opposite orders, each by more than any stated margin, and it's otherwise too close to tell if one is within that margin. Signs are counted likewise. A percentage is null where the mean size is within the margin. Agreement between methods doesn't show that they're right.", "quantities": [{"quantity": "free electrons for each dopant, with holes negative", "methods_and_checks": ["Plane-wave PAW calculations in VASP 6.6.1 (our patched build) of ordered supercells with the undoped lattice, on r²SCAN's structures (with rVV10 in a layered host), with no spin–orbit coupling. Our own script unfolds their bands onto the host's."], "members": [{"member": "Be", "HSE06": -1.0, "r²SCAN": -1.0, "TASK": -1.0, "LAK": -1.0}, {"member": "C", "note": "In HSE06, r²SCAN, TASK and LAK its effect on the Fermi level is uncertain. In HSE06, r²SCAN, TASK and LAK it mixes so much with the band that its mass is rough.", "HSE06": 1.0, "r²SCAN": 1.0, "TASK": 1.0, "LAK": 1.0}, {"member": "Mg", "note": "In HSE06, r²SCAN and LAK its carriers are neither clearly free nor clearly bound. In HSE06, r²SCAN and LAK a band edge isn't well defined. In TASK it mixes so much with the band that its mass is rough.", "TASK": -1.0}, {"member": "Si", "HSE06": 1.0, "r²SCAN": 1.0, "TASK": 1.0, "LAK": 1.0}, {"member": "Ge", "HSE06": 1.0, "r²SCAN": 1.0, "TASK": 1.0, "LAK": 1.0}, {"member": "Cd", "note": "In HSE06, r²SCAN, TASK and LAK its carriers are neither clearly free nor clearly bound. In HSE06, r²SCAN, TASK and LAK a band edge isn't well defined."}, {"member": "Sn", "HSE06": 1.0, "r²SCAN": 1.0, "TASK": 1.0, "LAK": 1.0}], "agreement": {"margin": 0.15, "all methods": {"on_each_member's_sign": {"agree": 5, "disagree": 0}, "on_each_pair's_order": {"agree": 4, "disagree": 0, "too_close_to_tell": 6}}, "HSE06 against TASK": {"on_each_member's_sign": {"agree": 5, "disagree": 0}, "on_each_pair's_order": {"agree": 4, "disagree": 0, "too_close_to_tell": 6}, "mean_difference": 0.0, "mean_absolute_difference_as_percent_of_the_mean_size": 0.0, "mean_absolute_difference_in_changes_between_members_as_percent_of_their_mean_size": 0.0}, "r²SCAN against TASK": {"on_each_member's_sign": {"agree": 5, "disagree": 0}, "on_each_pair's_order": {"agree": 4, "disagree": 0, "too_close_to_tell": 6}, "mean_difference": 0.0, "mean_absolute_difference_as_percent_of_the_mean_size": 0.0, "mean_absolute_difference_in_changes_between_members_as_percent_of_their_mean_size": 0.0}, "LAK against TASK": {"on_each_member's_sign": {"agree": 5, "disagree": 0}, "on_each_pair's_order": {"agree": 4, "disagree": 0, "too_close_to_tell": 6}, "mean_difference": 0.0, "mean_absolute_difference_as_percent_of_the_mean_size": 0.0, "mean_absolute_difference_in_changes_between_members_as_percent_of_their_mean_size": 0.0}}}, {"quantity": "the change in the gap between the host's band edges, at the undoped lattice, in eV", "methods_and_checks": ["Plane-wave PAW calculations in VASP 6.6.1 (our patched build) of ordered supercells with the undoped lattice, on r²SCAN's structures (with rVV10 in a layered host), with no spin–orbit coupling. Our own script unfolds their bands onto the host's. None of these functionals has the carriers' dynamical screening, which narrows a real doped crystal's gap, and only the hybrid has part of their exchange. The gap's narrowing by carriers missed our check: for Si in β-Ga₂O₃ and Zn in GaAs, HSE06 gave only about 12% of that inferred from measurements, and the meta-GGAs about 5%. For 11 isovalent dopants in tetrahedral hosts and In₂O₃, HSE06's change of gap, with the lattice free, always had the measured sign, and a median error of 0.02 eV, or 18% (15 to 34% in the meta-GGAs). It missed our check on the differences between one host's dopants. The array's shape matters. For 147 dopants in two shapes of cell, scaled to one concentration, r²SCAN's change of gap differed by a median of 0.012 eV (28% of it), and for one in ten by over 0.04 eV, or more than its own size. The edges are the host's own, at Γ and at 0.82 of the way from Γ to X, and each is the mean of any states that the dopant splits, at one k-point of the cell. Its own states, a split-off one or another valley may lie further into the gap."], "members": [{"member": "Be", "HSE06": -0.11, "r²SCAN": -0.069, "TASK": -0.068, "LAK": -0.077}, {"member": "C", "note": "In HSE06, r²SCAN, TASK and LAK its effect on the Fermi level is uncertain. In HSE06, r²SCAN, TASK and LAK it mixes so much with the band that its mass is rough.", "HSE06": -0.068, "r²SCAN": -0.045, "TASK": -0.056, "LAK": -0.052}, {"member": "Mg", "note": "In HSE06, r²SCAN and LAK its carriers are neither clearly free nor clearly bound. In HSE06, r²SCAN and LAK a band edge isn't well defined. In TASK it mixes so much with the band that its mass is rough.", "TASK": -0.223}, {"member": "Si", "HSE06": -0.1, "r²SCAN": -0.071, "TASK": -0.076, "LAK": -0.078}, {"member": "Ge", "HSE06": -0.122, "r²SCAN": -0.09, "TASK": -0.102, "LAK": -0.098}, {"member": "Cd", "note": "In HSE06, r²SCAN, TASK and LAK its carriers are neither clearly free nor clearly bound. In HSE06, r²SCAN, TASK and LAK a band edge isn't well defined."}, {"member": "Sn", "HSE06": -0.181, "r²SCAN": -0.143, "TASK": -0.162, "LAK": -0.163}], "agreement": {"margin": 0.01, "all methods": {"on_each_member's_sign": {"agree": 5, "disagree": 0}, "on_each_pair's_order": {"agree": 9, "disagree": 0, "too_close_to_tell": 1}}, "HSE06 against TASK": {"on_each_member's_sign": {"agree": 5, "disagree": 0}, "on_each_pair's_order": {"agree": 9, "disagree": 0, "too_close_to_tell": 1}, "mean_difference": -0.0234, "mean_absolute_difference_as_percent_of_the_mean_size": 25.2, "mean_absolute_difference_in_changes_between_members_as_percent_of_their_mean_size": 26.4}, "r²SCAN against TASK": {"on_each_member's_sign": {"agree": 5, "disagree": 0}, "on_each_pair's_order": {"agree": 9, "disagree": 0, "too_close_to_tell": 1}, "mean_difference": 0.0092, "mean_absolute_difference_as_percent_of_the_mean_size": 10.3, "mean_absolute_difference_in_changes_between_members_as_percent_of_their_mean_size": 19.1}, "LAK against TASK": {"on_each_member's_sign": {"agree": 5, "disagree": 0}, "on_each_pair's_order": {"agree": 9, "disagree": 0, "too_close_to_tell": 1}, "mean_difference": -0.0008, "mean_absolute_difference_as_percent_of_the_mean_size": 4.3, "mean_absolute_difference_in_changes_between_members_as_percent_of_their_mean_size": 13.0}}}, {"quantity": "the change in the gap once the lattice is free, in eV", "methods_and_checks": ["Plane-wave PAW calculations in VASP 6.6.1 (our patched build) of ordered supercells with the undoped lattice, on r²SCAN's structures (with rVV10 in a layered host), with no spin–orbit coupling. Our own script unfolds their bands onto the host's. None of these functionals has the carriers' dynamical screening, which narrows a real doped crystal's gap, and only the hybrid has part of their exchange. The gap's narrowing by carriers missed our check: for Si in β-Ga₂O₃ and Zn in GaAs, HSE06 gave only about 12% of that inferred from measurements, and the meta-GGAs about 5%. For 11 isovalent dopants in tetrahedral hosts and In₂O₃, HSE06's change of gap, with the lattice free, always had the measured sign, and a median error of 0.02 eV, or 18% (15 to 34% in the meta-GGAs). It missed our check on the differences between one host's dopants. The array's shape matters. For 147 dopants in two shapes of cell, scaled to one concentration, r²SCAN's change of gap differed by a median of 0.012 eV (28% of it), and for one in ten by over 0.04 eV, or more than its own size. The edges are the host's own, at Γ and at 0.82 of the way from Γ to X, and each is the mean of any states that the dopant splits, at one k-point of the cell. Its own states, a split-off one or another valley may lie further into the gap. To that is added the undoped host's change of gap, in r²SCAN, under the strain that would free the doped cell."], "members": [{"member": "Be", "HSE06": -0.099, "r²SCAN": -0.058, "TASK": -0.057, "LAK": -0.067}, {"member": "C", "note": "In HSE06, r²SCAN, TASK and LAK its effect on the Fermi level is uncertain. In HSE06, r²SCAN, TASK and LAK it mixes so much with the band that its mass is rough.", "HSE06": -0.077, "r²SCAN": -0.053, "TASK": -0.065, "LAK": -0.061}, {"member": "Mg", "note": "In HSE06, r²SCAN and LAK its carriers are neither clearly free nor clearly bound. In HSE06, r²SCAN and LAK a band edge isn't well defined. In TASK it mixes so much with the band that its mass is rough.", "TASK": -0.189}, {"member": "Si", "HSE06": -0.079, "r²SCAN": -0.05, "TASK": -0.055, "LAK": -0.057}, {"member": "Ge", "HSE06": -0.097, "r²SCAN": -0.065, "TASK": -0.077, "LAK": -0.073}, {"member": "Cd", "note": "In HSE06, r²SCAN, TASK and LAK its carriers are neither clearly free nor clearly bound. In HSE06, r²SCAN, TASK and LAK a band edge isn't well defined."}, {"member": "Sn", "HSE06": -0.141, "r²SCAN": -0.103, "TASK": -0.122, "LAK": -0.123}], "agreement": {"margin": 0.01, "all methods": {"on_each_member's_sign": {"agree": 5, "disagree": 0}, "on_each_pair's_order": {"agree": 6, "disagree": 0, "too_close_to_tell": 4}}, "HSE06 against TASK": {"on_each_member's_sign": {"agree": 5, "disagree": 0}, "on_each_pair's_order": {"agree": 6, "disagree": 0, "too_close_to_tell": 4}, "mean_difference": -0.0234, "mean_absolute_difference_as_percent_of_the_mean_size": 31.1, "mean_absolute_difference_in_changes_between_members_as_percent_of_their_mean_size": 42.2}, "r²SCAN against TASK": {"on_each_member's_sign": {"agree": 5, "disagree": 0}, "on_each_pair's_order": {"agree": 6, "disagree": 0, "too_close_to_tell": 4}, "mean_difference": 0.0094, "mean_absolute_difference_as_percent_of_the_mean_size": 13.0, "mean_absolute_difference_in_changes_between_members_as_percent_of_their_mean_size": 30.5}, "LAK against TASK": {"on_each_member's_sign": {"agree": 5, "disagree": 0}, "on_each_pair's_order": {"agree": 6, "disagree": 0, "too_close_to_tell": 4}, "mean_difference": -0.001, "mean_absolute_difference_as_percent_of_the_mean_size": 5.6, "mean_absolute_difference_in_changes_between_members_as_percent_of_their_mean_size": 22.1}}}, {"quantity": "the Fermi level's depth into the valence band, in eV", "methods_and_checks": ["Plane-wave PAW calculations in VASP 6.6.1 (our patched build) of ordered supercells with the undoped lattice, on r²SCAN's structures (with rVV10 in a layered host), with no spin–orbit coupling. Our own script unfolds their bands onto the host's. The rise of the absorption edge, or of the Fermi level over the valence edge, missed our check: for 10 donors in oxides and GaN, HSE06's was always above the measured one, by a median of 0.24 eV, or 82%, and the meta-GGAs' by 0.23 to 0.29 eV. It had the right order in 39 of the 41 pairs of one lab's samples that differ by over 0.05 eV. Between two shapes of cell, for 120 donors and acceptors in r²SCAN, the dopant's effect on the Fermi level differed by a median of 0.006 eV (2% of its depth), and for one in ten by over 0.04 eV (9%). Its effect on the mass differed by under 4% of the mass for nine in ten."], "members": [{"member": "Be", "HSE06": 0.347, "r²SCAN": 0.34, "TASK": 0.387, "LAK": 0.341}, {"member": "Mg", "note": "In HSE06, r²SCAN and LAK its carriers are neither clearly free nor clearly bound. In HSE06, r²SCAN and LAK a band edge isn't well defined. In TASK it mixes so much with the band that its mass is rough.", "TASK": 0.299}]}, {"quantity": "the holes' optical mass, in free electron masses", "methods_and_checks": ["Plane-wave PAW calculations in VASP 6.6.1 (our patched build) of ordered supercells with the undoped lattice, on r²SCAN's structures (with rVV10 in a layered host), with no spin–orbit coupling. Our own script unfolds their bands onto the host's. The masses missed our check against measured plasma energies: for 10 pairs of host and dopant, HSE06's median error was 32%, and the meta-GGAs' 19 to 34%. In HSE06, Mo in In₂O₃ got no mass, and counts as a miss. P in Ge was within 1%, Sn in In₂O₃ about 10% too light, C in GaAs 45% too heavy, and Nb in SrTiO₃ 65% too light. Two labs' masses for Al in ZnO themselves differ by a factor of 1.8. Between two shapes of cell, for 120 donors and acceptors in r²SCAN, the dopant's effect on the Fermi level differed by a median of 0.006 eV (2% of its depth), and for one in ten by over 0.04 eV (9%). Its effect on the mass differed by under 4% of the mass for nine in ten."], "members": [{"member": "Be", "HSE06": 0.414, "r²SCAN": 0.42, "TASK": 0.377, "LAK": 0.425}, {"member": "Mg", "note": "In HSE06, r²SCAN and LAK its carriers are neither clearly free nor clearly bound. In HSE06, r²SCAN and LAK a band edge isn't well defined. In TASK it mixes so much with the band that its mass is rough.", "TASK": 0.444}]}, {"quantity": "the holes' optical mass over that of the undoped host's rigid bands with as many, less one, in %", "methods_and_checks": ["Plane-wave PAW calculations in VASP 6.6.1 (our patched build) of ordered supercells with the undoped lattice, on r²SCAN's structures (with rVV10 in a layered host), with no spin–orbit coupling. Our own script unfolds their bands onto the host's. Between two shapes of cell, for 120 donors and acceptors in r²SCAN, the dopant's effect on the Fermi level differed by a median of 0.006 eV (2% of its depth), and for one in ten by over 0.04 eV (9%). Its effect on the mass differed by under 4% of the mass for nine in ten."], "members": [{"member": "Be", "HSE06": 1.0, "r²SCAN": 2.0, "TASK": 2.0, "LAK": 2.0}, {"member": "Mg", "note": "In HSE06, r²SCAN and LAK its carriers are neither clearly free nor clearly bound. In HSE06, r²SCAN and LAK a band edge isn't well defined. In TASK it mixes so much with the band that its mass is rough.", "TASK": 20.0}]}, {"quantity": "the lattice's mean linear strain over the dopants' density, in Å³", "methods_and_checks": ["r²SCAN in VASP 6.6.1 (our patched build): the stress of an ordered supercell, relaxed at the undoped lattice, over the host's stiffness. Against measured lattices, for 17 dopants in Si, Ge, diamond, GaAs, GaSb and two oxides, the median error in the strain over the dopants' density was 0.25 Å³, or 9%, with every sign right, which passed our check. In those oxides, Nb's in SrTiO₃ was 1% too large, and Sn's in In₂O₃ 37% too small. It has no layered host."], "members": [{"member": "Be", "r²SCAN": 1.88}, {"member": "C", "note": "In HSE06, r²SCAN, TASK and LAK its effect on the Fermi level is uncertain. In HSE06, r²SCAN, TASK and LAK it mixes so much with the band that its mass is rough.", "r²SCAN": -1.59}, {"member": "Mg", "note": "In HSE06, r²SCAN and LAK its carriers are neither clearly free nor clearly bound. In HSE06, r²SCAN and LAK a band edge isn't well defined. In TASK it mixes so much with the band that its mass is rough.", "r²SCAN": 6.19}, {"member": "Si", "r²SCAN": 3.78}, {"member": "Ge", "r²SCAN": 4.53}, {"member": "Cd", "note": "In HSE06, r²SCAN, TASK and LAK its carriers are neither clearly free nor clearly bound. In HSE06, r²SCAN, TASK and LAK a band edge isn't well defined.", "r²SCAN": 6.88}, {"member": "Sn", "r²SCAN": 7.3}]}, {"quantity": "the Fermi level's depth into the conduction band, in eV", "methods_and_checks": ["Plane-wave PAW calculations in VASP 6.6.1 (our patched build) of ordered supercells with the undoped lattice, on r²SCAN's structures (with rVV10 in a layered host), with no spin–orbit coupling. Our own script unfolds their bands onto the host's. The rise of the absorption edge, or of the Fermi level over the valence edge, missed our check: for 10 donors in oxides and GaN, HSE06's was always above the measured one, by a median of 0.24 eV, or 82%, and the meta-GGAs' by 0.23 to 0.29 eV. It had the right order in 39 of the 41 pairs of one lab's samples that differ by over 0.05 eV. Between two shapes of cell, for 120 donors and acceptors in r²SCAN, the dopant's effect on the Fermi level differed by a median of 0.006 eV (2% of its depth), and for one in ten by over 0.04 eV (9%). Its effect on the mass differed by under 4% of the mass for nine in ten."], "members": [{"member": "C", "note": "In HSE06, r²SCAN, TASK and LAK its effect on the Fermi level is uncertain. In HSE06, r²SCAN, TASK and LAK it mixes so much with the band that its mass is rough.", "HSE06": 0.223, "TASK": 0.228, "LAK": 0.21}, {"member": "Si", "HSE06": 0.303, "TASK": 0.312, "LAK": 0.29}, {"member": "Ge", "HSE06": 0.277, "TASK": 0.288, "LAK": 0.269}, {"member": "Sn", "HSE06": 0.275, "TASK": 0.283, "LAK": 0.266}]}, {"quantity": "the electrons' optical mass, in free electron masses", "methods_and_checks": ["Plane-wave PAW calculations in VASP 6.6.1 (our patched build) of ordered supercells with the undoped lattice, on r²SCAN's structures (with rVV10 in a layered host), with no spin–orbit coupling. Our own script unfolds their bands onto the host's. The masses missed our check against measured plasma energies: for 10 pairs of host and dopant, HSE06's median error was 32%, and the meta-GGAs' 19 to 34%. In HSE06, Mo in In₂O₃ got no mass, and counts as a miss. P in Ge was within 1%, Sn in In₂O₃ about 10% too light, C in GaAs 45% too heavy, and Nb in SrTiO₃ 65% too light. Two labs' masses for Al in ZnO themselves differ by a factor of 1.8. Between two shapes of cell, for 120 donors and acceptors in r²SCAN, the dopant's effect on the Fermi level differed by a median of 0.006 eV (2% of its depth), and for one in ten by over 0.04 eV (9%). Its effect on the mass differed by under 4% of the mass for nine in ten."], "members": [{"member": "C", "note": "In HSE06, r²SCAN, TASK and LAK its effect on the Fermi level is uncertain. In HSE06, r²SCAN, TASK and LAK it mixes so much with the band that its mass is rough.", "HSE06": 0.415, "r²SCAN": 0.431, "TASK": 0.404, "LAK": 0.439}, {"member": "Si", "HSE06": 0.414, "r²SCAN": 0.42, "TASK": 0.393, "LAK": 0.424}, {"member": "Ge", "HSE06": 0.4, "r²SCAN": 0.41, "TASK": 0.382, "LAK": 0.412}, {"member": "Sn", "HSE06": 0.404, "r²SCAN": 0.415, "TASK": 0.385, "LAK": 0.416}], "agreement": {"margin": 0.03, "all methods": {"on_each_member's_sign": {"agree": 4, "disagree": 0}, "on_each_pair's_order": {"agree": 0, "disagree": 0, "too_close_to_tell": 6}}, "r²SCAN against HSE06": {"on_each_member's_sign": {"agree": 4, "disagree": 0}, "on_each_pair's_order": {"agree": 0, "disagree": 0, "too_close_to_tell": 6}, "mean_difference": 0.0107, "mean_absolute_difference_as_percent_of_the_mean_size": 2.6, "mean_absolute_difference_in_changes_between_members_as_percent_of_their_mean_size": null}, "TASK against HSE06": {"on_each_member's_sign": {"agree": 4, "disagree": 0}, "on_each_pair's_order": {"agree": 0, "disagree": 0, "too_close_to_tell": 6}, "mean_difference": -0.0172, "mean_absolute_difference_as_percent_of_the_mean_size": 4.2, "mean_absolute_difference_in_changes_between_members_as_percent_of_their_mean_size": null}, "LAK against HSE06": {"on_each_member's_sign": {"agree": 4, "disagree": 0}, "on_each_pair's_order": {"agree": 0, "disagree": 0, "too_close_to_tell": 6}, "mean_difference": 0.0145, "mean_absolute_difference_as_percent_of_the_mean_size": 3.6, "mean_absolute_difference_in_changes_between_members_as_percent_of_their_mean_size": null}}}, {"quantity": "the electrons' optical mass over that of the undoped host's rigid bands with as many, less one, in %", "methods_and_checks": ["Plane-wave PAW calculations in VASP 6.6.1 (our patched build) of ordered supercells with the undoped lattice, on r²SCAN's structures (with rVV10 in a layered host), with no spin–orbit coupling. Our own script unfolds their bands onto the host's. Between two shapes of cell, for 120 donors and acceptors in r²SCAN, the dopant's effect on the Fermi level differed by a median of 0.006 eV (2% of its depth), and for one in ten by over 0.04 eV (9%). Its effect on the mass differed by under 4% of the mass for nine in ten."], "members": [{"member": "C", "note": "In HSE06, r²SCAN, TASK and LAK its effect on the Fermi level is uncertain. In HSE06, r²SCAN, TASK and LAK it mixes so much with the band that its mass is rough.", "HSE06": 2.0, "r²SCAN": 5.0, "TASK": 5.0, "LAK": 6.0}, {"member": "Si", "HSE06": 1.0, "r²SCAN": 2.0, "TASK": 2.0, "LAK": 2.0}, {"member": "Ge", "HSE06": -2.0, "r²SCAN": 0.0, "TASK": -1.0, "LAK": -1.0}, {"member": "Sn", "HSE06": -1.0, "r²SCAN": 1.0, "TASK": 0.0, "LAK": 0.0}], "agreement": {"margin": 8.0, "all methods": {"on_each_member's_sign": {"agree": 0, "disagree": 0, "too_close_to_tell": 4}, "on_each_pair's_order": {"agree": 0, "disagree": 0, "too_close_to_tell": 6}}, "r²SCAN against HSE06": {"on_each_member's_sign": {"agree": 0, "disagree": 0, "too_close_to_tell": 4}, "on_each_pair's_order": {"agree": 0, "disagree": 0, "too_close_to_tell": 6}, "mean_difference": 2.0, "mean_absolute_difference_as_percent_of_the_mean_size": null, "mean_absolute_difference_in_changes_between_members_as_percent_of_their_mean_size": null}, "TASK against HSE06": {"on_each_member's_sign": {"agree": 0, "disagree": 0, "too_close_to_tell": 4}, "on_each_pair's_order": {"agree": 0, "disagree": 0, "too_close_to_tell": 6}, "mean_difference": 1.5, "mean_absolute_difference_as_percent_of_the_mean_size": null, "mean_absolute_difference_in_changes_between_members_as_percent_of_their_mean_size": null}, "LAK against HSE06": {"on_each_member's_sign": {"agree": 0, "disagree": 0, "too_close_to_tell": 4}, "on_each_pair's_order": {"agree": 0, "disagree": 0, "too_close_to_tell": 6}, "mean_difference": 1.75, "mean_absolute_difference_as_percent_of_the_mean_size": null, "mean_absolute_difference_in_changes_between_members_as_percent_of_their_mean_size": null}}}, {"quantity": "the scattering potential for electrons, in eV Å³", "methods_and_checks": ["Plane-wave PAW calculations in VASP 6.6.1 (our patched build) of ordered supercells with the undoped lattice, on r²SCAN's structures (with rVV10 in a layered host), with no spin–orbit coupling. Our own script unfolds their bands onto the host's. The array folds host states near the conduction edge onto each other, and the dopant's self-consistent potential mixes them. The scattering potential is the root-mean-square matrix element between those that first become nearly level, about 0.04 eV from the edge and 0.69 Å⁻¹ apart, times the cell's volume. Where a second band is nearly level at the same wavevector, the mean includes the element with it too, which may be zero by symmetry. In the Born approximation the rate of scattering between them goes as its square. It isn't a mobility, and says nothing of scattering between other states. It's left out where the dopant mixes them strongly with further levels. It hasn't been checked against measurements."], "members": [{"member": "C", "note": "In HSE06, r²SCAN, TASK and LAK its effect on the Fermi level is uncertain. In HSE06, r²SCAN, TASK and LAK it mixes so much with the band that its mass is rough.", "HSE06": 54.0, "r²SCAN": 47.0, "TASK": 57.0, "LAK": 52.0}, {"member": "Si", "HSE06": 9.0, "r²SCAN": 8.0, "TASK": 10.0, "LAK": 8.0}, {"member": "Ge", "HSE06": 12.0, "r²SCAN": 10.0, "TASK": 10.0, "LAK": 11.0}, {"member": "Sn", "HSE06": 4.0, "r²SCAN": 4.0, "TASK": 3.0, "LAK": 2.0}], "agreement": {"margin": 10.0, "all methods": {"on_each_member's_sign": {"agree": 1, "disagree": 0, "too_close_to_tell": 3}, "on_each_pair's_order": {"agree": 3, "disagree": 0, "too_close_to_tell": 3}}, "r²SCAN against HSE06": {"on_each_member's_sign": {"agree": 1, "disagree": 0, "too_close_to_tell": 3}, "on_each_pair's_order": {"agree": 3, "disagree": 0, "too_close_to_tell": 3}, "mean_difference": -2.5, "mean_absolute_difference_as_percent_of_the_mean_size": 12.7, "mean_absolute_difference_in_changes_between_members_as_percent_of_their_mean_size": 14.4}, "TASK against HSE06": {"on_each_member's_sign": {"agree": 1, "disagree": 0, "too_close_to_tell": 3}, "on_each_pair's_order": {"agree": 3, "disagree": 0, "too_close_to_tell": 3}, "mean_difference": 0.25, "mean_absolute_difference_as_percent_of_the_mean_size": 8.9, "mean_absolute_difference_in_changes_between_members_as_percent_of_their_mean_size": 11.1}, "LAK against HSE06": {"on_each_member's_sign": {"agree": 2, "disagree": 0, "too_close_to_tell": 2}, "on_each_pair's_order": {"agree": 3, "disagree": 0, "too_close_to_tell": 3}, "mean_difference": -1.5, "mean_absolute_difference_as_percent_of_the_mean_size": 7.6, "mean_absolute_difference_in_changes_between_members_as_percent_of_their_mean_size": 2.6}}}]}